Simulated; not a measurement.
{"formula": "ScHf3Se8", "space_group": "C2/m", "property": "relaxed structure and formation energy", "method": {"name": "r²SCAN+rVV10", "program": "dft", "known_error": "On layered crystals in our tests, it missed measured formation enthalpies by 0.08 eV per atom and volumes by 1.9% on average. Its competing phases and elements may have used any of our builds. Put on one zero, their energies agreed within 0.13 meV per atom in nine of ten, but about one magnetic run in fifty ended in another state."}, "notes": ["A learned potential took the relaxation's first steps, and DFT finished it. No distortion of lower symmetry was looked for, except any that an order of spins or orbitals brings, so the crystal may be unstable against one.", "The values with spin–orbit coupling rest on a further run, with no atom moved. All the others leave it out.", "The hull is built from a list of measured and predicted phases of these elements, in the same method. Most of those were relaxed by a learned potential and then loosely by DFT, which in a few left the potential's cell as it was.", "In our tests the cohesive energies of 22 transition metals missed by 0.4 eV per atom on average, and a compound carries its elements' errors in proportion.", "The states at the Fermi level are averaged over about 0.1 eV.", "A label such as Hf1 counts that element's sites, in the structure's order.", "The formation energy is relative to hcp Sc (ferromagnetic in r²SCAN+rVV10, unlike the real metal; the moments lower that metal by about 40 meV per Sc atom), hcp Hf and trigonal Se.", "Our list of phases has no other structure of this formula, so none was compared."], "structure": {"cell": {"a": 13.03, "b": 7.516, "c": 7.641, "beta": 125.36}, "sites": [["Sc", "2a", 0, 0, 0], ["Hf", "2b", 0, 0.5, 0], ["Hf", "4e", 0.25, 0.25, 0], ["Se", "4i", 0.2527, 0, 0.2482], ["Se", "4i", 0.2482, 0, 0.7489], ["Se", "8j", 0.0001, 0.2528, 0.7517]], "relaxed_in": "r²SCAN+rVV10", "before_relaxation": {"source": "a calculated one from the Alexandria database", "space_group": "C2/m", "cell": {"a": 13.029, "b": 7.518, "c": 8.05, "beta": 123.49}, "sites": [["Sc", "2a", 0, 0, 0], ["Hf", "2b", 0, 0.5, 0], ["Hf", "4e", 0.25, 0.25, 0], ["Se", "4i", 0.2488, 0, 0.2351], ["Se", "4i", 0.2524, 0, 0.7625], ["Se", "8j", 0.0043, 0.253, 0.7649]]}}, "values": {"formation_energy_eV_per_atom": -1.518, "energy_above_hull_meV_per_atom": 55, "cohesive_energy_eV_per_atom": 5.34, "band_gap_eV": 0.0, "states_at_fermi_level_per_eV_per_atom": 0.26, "unenhanced_sommerfeld_coefficient_mJ_per_K2_per_mol_of_atoms": 0.62, "density_g_per_cm3": 6.6, "volume_Å3_per_atom": 25.43, "magnetic_order": "none", "formation_energy_with_spin_orbit_eV_per_atom": -1.52, "band_gap_with_spin_orbit_eV": 0.0, "states_at_fermi_level_with_spin_orbit_per_eV_per_atom": 0.25, "dimensions_of_bonding": 2, "is_polar": false, "nearest_neighbours_Å": {"Hf–Se": 2.66, "Sc–Se": 2.69}, "neighbours": {"Sc": "6 Se at 2.69 Å [ScSe₆ octahedron]", "Hf1": "6 Se (4 at 2.66 and 2 at 2.68 Å) [HfSe₆ octahedron]", "Hf2": "6 Se (4 at 2.66 and 2 at 2.68 Å) [HfSe₆ octahedron]", "Se1": "2 Hf at 2.66 Å and 1 Sc at 2.69 Å", "Se2": "3 Hf at 2.68 Å", "Se3": "2 Hf at 2.66 Å and 1 Sc at 2.69 Å"}, "shortest_distances_of_other_pairs_Å": {"Sc–Hf": 3.76, "Hf–Hf": 3.76}, "lowest_mixture_of_other_formulas": [{"formula": "HfSe2", "space_group": "P-3m1", "share_of_atoms": 0.625, "formation_energy_eV_per_atom": -1.545, "structure_is_from": "the Materials Project"}, {"formula": "Sc2Se3", "space_group": "Fddd", "share_of_atoms": 0.208, "formation_energy_eV_per_atom": -1.976, "structure_is_from": "the Materials Project"}, {"formula": "HfSe3", "space_group": "P2_1/m", "share_of_atoms": 0.167, "formation_energy_eV_per_atom": -1.173, "structure_is_from": "the Materials Project"}], "energy_above_that_mixture_meV_per_atom": 55}, "notes_on_the_results": {"notes": ["Through its 6 Se, Sc shares edges with 6 Hf. Through its 6 Se, each Hf shares edges with 2 Sc and 4 Hf.", "The strongest bonds, judged by their lengths, form layers, and the shortest contact between those is Se–Se at 3.78 Å.", "No lower state came from starting with parallel spins.", "Its Fermi level lies about 0.5 eV below a gap of about 0.8 eV, with 1 hole between them for every 12 atoms."]}, "run_times": {"relaxation_and_ground_state": ["The learned potential PET-MAD, first guess at the structure, which DFT may not use (12 atoms): 13 s on 4 vCPUs (AMD EPYC).", "r²SCAN+rVV10 single point (12 atoms, 3×3×3 k-mesh, spin-polarised): 24 s on 4 vCPUs (Intel Xeon).", "r²SCAN+rVV10 single point, 3 runs (12 atoms, 5×5×5 k-mesh, light settings): from 9 s to 14 s (spin-polarised) on 16 vCPUs, summing to 34 s.", "r²SCAN+rVV10 relaxation, 2 runs (12 atoms): 31 s (5×5×5 k-mesh, 7 steps) and 32 s (300 k-points, 5 steps) on 16 vCPUs.", "r²SCAN+rVV10 single point with band energies (12 atoms, 144 k-points, bands at 226 k-points): 22 s on 16 vCPUs (AMD EPYC).", "r²SCAN+rVV10 single point with density of states (12 atoms, 4×4×4 k-mesh, 8×8×8 k-mesh for the density of states): 12 s on 16 vCPUs (AMD EPYC).", "r²SCAN+rVV10+SOC single point with density of states (12 atoms, 4×4×4 k-mesh, 8×8×8 k-mesh for the density of states): 40 s on 16 vCPUs (AMD EPYC).", "Together these used 48 vCPU-minutes."]}}